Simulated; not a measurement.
{"formula": "PbYbF7", "space_group": "P2_1", "property": "Bader charges", "method": {"name": "r²SCAN, with Bader's analysis of the density", "program": "our DFT code", "known_error": "In our tests on over 100 crystals, our DFT code's and VASP's mean charges of an element differed by 0.01 e in the median, and by about 0.3 e at most, in perchlorates, where our DFT code's match a calculation with all the electrons."}, "notes": ["Sites are numbered by element in the order of the structure's list, and are given only where an element's atoms differ by 0.05 e or more.", "A Bader charge is not an oxidation state: in a salt it's usually smaller, and in an alloy it also counts how the atoms share the space.", "Our own script averages the atoms' charges, and gives any maximum of the density on a bond between two like atoms of a non-metal or metalloid to those atoms.", "The values leave out spin–orbit coupling.", "The remaining notes are on the crystal's structure and ground state.", "r²SCAN binds trivalent Yb too weakly, by about 0.6 eV for each Yb atom beyond its usual error, and divalent YbCl₂ by 0.4, in our tests against measurement. It also puts Yb's filled 4f levels too high, which narrows the gap of a compound of divalent Yb or closes it.", "Beside the open 4f shell of trivalent Ce, Eu or Yb, the gap in r²SCAN usually opens at the 4f levels, and was 4 to 8 times too narrow in our tests on five oxides.", "With spin–orbit coupling a gap in r²SCAN is usually too narrow, so it needn't be nearer the real one than the gap without.", "r²SCAN can choose the wrong magnetic order, or give one to a crystal that really has none."], "caution": "The crystal's structure or ground state is in some doubt; see the notes after the results.", "structure": {"cell": {"a": 5.958, "b": 5.673, "c": 8.201, "beta": 102.6}, "sites": [["Pb", "2a", 0.1876, 0, 0.2699], ["Yb", "2a", 0.3468, 0.9925, 0.8123], ["F", "2a", 0.0347, 0.2143, 0.7352], ["F", "2a", 0.1065, 0.6979, 0.7365], ["F", "2a", 0.1192, 0.9733, 0.0131], ["F", "2a", 0.242, 0.9859, 0.5257], ["F", "2a", 0.3664, 0.3185, 0.2851], ["F", "2a", 0.4806, 0.795, 0.2926], ["F", "2a", 0.4955, 0.7122, 0.9826]], "relaxed_in": "r²SCAN", "starting_structure": "a guess, made by putting other elements into another crystal's structure, and relaxing or resizing it with learned potentials"}, "values": {"mean_charges_e": {"Pb": 2.57, "Yb": 2.4, "F": -0.71}, "charges_of_unlike_sites_e": {"F1": -0.71, "F2": -0.7, "F3": -0.69, "F4": -0.69, "F5": -0.7, "F6": -0.7, "F7": -0.78}, "mean_basin_volumes_Å3": {"Pb": 12.9, "Yb": 11.5, "F": 15.1}}, "ground_state": {"method": "r²SCAN", "program": "our DFT code", "energy_above_hull_meV_per_atom": 0, "magnetic_order": "ferromagnetic", "kind_of_order_is_decided_in_this_method": false}, "notes_on_the_results": {"notes": ["The basins leave out 4% of the cell, where the density is under 0.001 electrons per bohr³.", "The remaining notes are on the crystal's structure and ground state.", "The magnetic order is undecided, since the lowest states are too close to rank with confidence.", "The gap depends on the order: in r²SCAN and on the same k-points, another state, with opposed spins and no net moment, has a gap that is 0.09 eV wider."]}, "run_times": {"this_property": ["Our DFT code, r²SCAN single point with Bader charges (18 atoms, 160 k-points, spin-polarised): 8.7 min on 16 vCPUs (Intel Xeon)."]}}